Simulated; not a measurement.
{"formula": "K3Bi2PuS6", "space_group": "C2/m", "property": "refractive index and optical absorption", "method": {"name": "r²SCAN+rVV10 by independent particles, moved to HSE06's gap, without excitons, local fields, phonons or spin–orbit coupling", "program": "dft", "known_error": "In our test on PbTe, whose gap spin–orbit coupling nearly closes, this method falsely made it a solar cell of 28% efficiency."}, "notes": ["Spin–orbit coupling, which is left out, splits a partly filled f shell, and may change the gap and this spectrum markedly.", "The onsets share the error of HSE06's gap. We have no test on such magnets, and in our tests on four magnetic dioxides of actinides HSE06 missed the measured gap by 0.3 eV on average.", "The remaining notes are on the crystal's structure and ground state.", "A partly filled 5f shell has several states in r²SCAN, and a calculation can end in one that is up to 0.1 eV per atom above the lowest, with another gap and another ranking of the magnetic orders.", "r²SCAN puts the filled 5f levels of plutonium too high and the empty ones too low, so the real gap may be much wider than r²SCAN's.", "The ground state's two gaps alone don't show whether spin–orbit coupling has inverted the bands.", "With spin–orbit coupling a gap in r²SCAN+rVV10 is usually too narrow, unless the bands are inverted, so it needn't be nearer the real one than the gap without.", "r²SCAN+rVV10 can choose the wrong magnetic order, or give one to a crystal that really has none."], "caution": "Some of these results are doubtful; see the notes after them.", "values": {"refractive_index_at_long_wavelengths": 2.34, "electronic_permittivity": 5.46, "refractive_index_at_589_nm": 2.44, "refractive_index_at_589_nm_by_polarisation": {"perpendicular to the ab plane": 2.29, "along a": 2.5, "along b": 2.51}, "birefringence_at_long_wavelengths": 0.18, "birefringence_at_589_nm": 0.215, "abbe_number": 18, "onset_of_direct_absorption_at_1_per_μm_eV": 3.63, "onset_above_band_gap_eV": 0.91, "onset_of_direct_absorption_at_10_per_μm_eV": 4.39, "direct_absorption_at_589_nm_per_μm": 0, "efficiency_of_an_ideal_solar_cell_0.5_μm_thick_by_direct_absorption_percent": 1.0}, "structure": {"cell": {"a": 7.156, "b": 12.364, "c": 7.662, "beta": 108.19}, "sites": [["K", "2a", 0, 0, 0], ["K", "4g", 0, 0.3312, 0], ["Bi", "4h", 0, 0.1665, 0.5], ["Pu", "2d", 0, 0.5, 0.5], ["S", "4i", 0.2389, 0, 0.713], ["S", "8j", 0.2359, 0.3348, 0.7104]], "relaxed_in": "r²SCAN+rVV10", "starting_structure": "a calculated one from the Alexandria database"}, "ground_state": {"method": "r²SCAN+rVV10", "program": "dft", "energy_above_hull_meV_per_atom": 0, "magnetic_order": "antiferromagnetic"}, "notes_on_the_results": {"notes": ["Spin–orbit coupling takes much of r²SCAN+rVV10's gap, so this spectrum, which lacks it, may be far from the real one.", "Every transition is moved up by 1.75 eV, which makes the least direct gap 2.79 eV, as in HSE06. The band gap in HSE06 is 2.72 eV, and without phonons nothing is absorbed between the two.", "The transition across r²SCAN+rVV10's least direct gap is forbidden or nearly so: its Kane energy 2|p|²/m is under 0.01 eV. The first transition at that point whose mean Kane energy is 1 eV or more lies 2.29 eV higher.", "Direct absorption that is under 1 per μm, but can still matter in a thick piece, begins at the least direct gap of 2.79 eV.", "Some polarisation reaches 1 per μm at 3.59 eV, and at 4.01 eV all of them do, a spread of 0.42 eV. The first polarisation lies at 3° from a and the last along c, 73° apart. In between, the strongest absorption falls back to 1.9 per μm, at 3.75 eV.", "Up to 10 eV, the mean ε₂, smoothed by 0.1 eV, has peaks of 15 at 5.8 eV and 14 at 6.3 eV.", "Sunlight (AM1.5G) offers 3.8 mA/cm² above the band gap of 2.72 eV, of which a film 500 nm thick on a mirror, with no reflection at its front, absorbs 0.5 by direct transitions. With only the radiative loss of a perfect absorber with that gap, a film's efficiency would be 1.0%. That is as uncertain as the absorption near the edge.", "The shift exceeds the gap that it corrects, so the strength of the absorption near the edge is uncertain. Where that absorption is strong, the index is uncertain too, even at long wavelengths. In a magnet one shift for all transitions is crude, and those within an ion's own shell, which colour many such crystals, are missing. With Bi and Pu, spin–orbit coupling could lower the edge by anything from almost nothing to about 1.2 eV, and no value from this spectrum is corrected for that. If p, d or f levels of Bi and Pu form a band edge, spin–orbit coupling mixes them, which can brighten a weak or forbidden transition, though not one that parity forbids, and can shrink the spread between polarisations. r²SCAN+rVV10 misplaces the f levels of Pu, so the transitions from or to them are unreliable.", "The remaining notes are on the crystal's structure and ground state.", "The ground state's moments on plutonium are the spins alone, without the orbital moments that spin–orbit coupling brings. The real moments on plutonium, and their order, may be quite different, or they may vanish."]}, "run_times": {"this_property": ["HSE06 single point with band energies (24 atoms, 12 k-points, bands at 4 k-points, spin-polarised): 17 min on 16 vCPUs (Intel Xeon).", "HSE06 single point with band energies (24 atoms, 12 k-points, bands at 4 k-points, spin-polarised): 8.1 min on 32 vCPUs (Intel Xeon).", "PBEsol+U single point, 2 runs (24 atoms, 4 k-points, spin-polarised): 37 to 39 s each on 4 vCPUs (Intel Xeon).", "PBEsol+U single point (24 atoms, 4 k-points, spin-polarised): 34 s on 16 vCPUs (AMD EPYC).", "PBEsol+U search for the lowest filling of the orbitals (24 atoms, 4 k-points, spin-polarised, light settings): 6.4 min on 4 vCPUs (Intel Xeon).", "r²SCAN+rVV10 single point with independent-particle optics, 2 runs (24 atoms, 64 k-points, spin-polarised): 3.2 min (1 k-point for the optics, 61 empty bands) and 33 min (139 empty bands, k·p interpolation between the k-points) on 16 vCPUs.", "Together these used 19 vCPU-hours."]}}